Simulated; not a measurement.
{"formula": "LaSiBO5", "space_group": "P3_1", "property": "band gap under pressure", "method": {"name": "r²SCAN, from cells of slightly less and more volume with the shape and atoms relaxed, at 0 K", "program": "dft", "known_error": "In our tests of r²SCAN on nine mostly stiff crystals without moments, the gap's dE/d ln V was on average 1.0 eV from the measured one and its dE/dP 7 meV per GPa, though a soft crystal's error per GPa can be many times that."}, "notes": ["The remaining notes are on the crystal's structure and ground state.", "The gap in r²SCAN is typically 20 to 30% too narrow, by our tests."], "caution": "Some of these results are doubtful; see the notes after them.", "structure": {"cell": {"a": 6.89, "c": 6.738}, "sites": [["La", "3a", -0.0008, 0.4094, 0], ["Si", "3a", 0.4155, 0.002, 0.1683], ["B", "3a", 0.0122, 0.8989, 0.979], ["O", "3a", 0.0524, 0.0011, 0.7851], ["O", "3a", 0.1348, 0.6068, 0.6611], ["O", "3a", 0.1532, 0.3465, 0.361], ["O", "3a", 0.3324, 0.1414, 0.3136], ["O", "3a", 0.5458, 0.3987, 0.6716]], "relaxed_in": "r²SCAN", "starting_structure": "a calculated one from the Materials Project"}, "values": {"gap_slope_with_pressure_meV_per_GPa": null, "gap_slope_with_log_volume_eV": null, "least_direct_gap_slope_with_log_volume_eV": null, "hydrostatic_bulk_modulus_GPa": 143}, "ground_state": {"method": "r²SCAN", "program": "dft", "energy_above_hull_meV_per_atom": 0, "band_gap_eV": 5.19, "magnetic_order": "none"}, "notes_on_the_results": {"notes": ["With 2% less and more volume (steps of 0.02 in ln V), and the shape and atoms relaxed, the pressure changes by +2.81 and −2.89 GPa, which is a bulk modulus of 143 GPa. Each 1% of volume changes a by 0.43% and c by 0.13%.", "The r²SCAN gap changes by +26 meV when squeezed and by −109 meV when stretched. Those make no single slope. The squeezed side alone gives a dE/d ln V of −1.28 eV and the stretched side −5.47, and neither counts as a result.", "The least direct gap changes by +28 meV when squeezed and by −101 meV when stretched. Those make no single slope. The squeezed side alone gives a dE/d ln V of −1.42 eV and the stretched side −5.03, and neither counts as a result."]}, "run_times": {"this_property": ["r²SCAN relaxation in a fixed cell, 7 runs (24 atoms, 150 k-points): from 14 s (1 step) to 30 s (6 steps) on 16 vCPUs (AMD EPYC), summing to 2.6 min.", "r²SCAN single point with band energies, 3 runs (24 atoms, 4×4×4 k-mesh): from 11 s (bands at 39 k-points) to 12 s (bands at 40 k-points) on 16 vCPUs (AMD EPYC), summing to 34 s.", "Together these used 51 vCPU-minutes."]}}